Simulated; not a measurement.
{"formula": "CsCN3O6", "space_group": "P2_1/c", "property": "effective masses", "method": {"name": "r²SCAN without spin–orbit coupling or phonons, as the bare bands' conductivity masses, averaged over each edge's carriers at 300 K", "program": "The DFT code and BoltzTraP2 26.3.1"}, "notes": ["A carrier's mass is the harmonic mean over directions.", "The distance to the next band is the least at one k-point, among the states within 0.1 eV of the edge.", "A density-of-states mass gives the effective density of states at 300 K, and can lie under the conductivity mass where a band isn't parabolic.", "Values are capped at 50 mₑ. A heavier mass is only rough, and the interpolation's noise can make it far too light.", "Coordinates of k are in the reciprocal axes of the conventional cell.", "The remaining notes are on the crystal's structure and ground state.", "The gap in r²SCAN is typically 20 to 30% too narrow, by our tests."], "caution": "Some of these results are doubtful; see the notes after them.", "values": {"electron_mass_mₑ": 17, "electron_masses_by_direction_mₑ": {"along b": 11, "at 12° from a": 16, "at 12° from the normal to the ab plane": "over 50"}, "electron_density_of_states_mass_mₑ": 13, "effective_density_of_conduction_states_at_300_K_per_cm3": 1.2e+21, "conduction_bottom_at": "zone-boundary point k = (0.5, 0, 0)", "distance_to_the_next_conduction_band_eV": 0.0, "hole_mass_mₑ": 29, "hole_masses_by_direction_mₑ": {"at 7° from [10−1]": 17, "at 16° from [101]": 43, "along b": 46}, "hole_density_of_states_mass_mₑ": 21, "effective_density_of_valence_states_at_300_K_per_cm3": 2.5e+21, "valence_top_at": "near k = (0.46, 0.32, −0.3)", "distance_to_the_next_valence_band_eV": 0.0}, "structure": {"cell": {"a": 8.147, "b": 8.396, "c": 11.494, "beta": 124.97}, "sites": [["Cs", "4e", 0.1216, 0.1204, 0.3842], ["C", "4e", 0.4, 0.6006, 0.6213], ["N", "4e", 0.2766, 0.5173, 0.6522], ["N", "4e", 0.3178, 0.7207, 0.519], ["N", "4e", 0.4021, 0.0487, 0.8107], ["O", "4e", 0.1332, 0.7394, 0.4463], ["O", "4e", 0.1526, 0.5926, 0.6586], ["O", "4e", 0.301, 0.1275, 0.1714], ["O", "4e", 0.3101, 0.0731, 0.865], ["O", "4e", 0.3242, 0.5204, 0.1951], ["O", "4e", 0.4289, 0.6958, 1.0034]], "relaxed_in": "r²SCAN", "starting_structure": "a measured one from the Crystallography Open Database"}, "ground_state": {"method": "r²SCAN", "program": "dft", "energy_above_hull_meV_per_atom": 473, "magnetic_order": "none"}, "notes_on_the_results": {"notes": ["The conduction band comes within 0.02 eV of its bottom at a point near k = (0.44, 0.01, −0.17) too.", "Electrons, whose edge lies at the zone-boundary point k = (0.5, 0, 0): 10.8 mₑ along b, 16.2 at 12° from a and 55 at 12° from the normal to the ab plane, with a harmonic mean of 17.4. Their band comes within 0.02 eV of that edge at a point near k = (0.44, 0.01, −0.17), where the gap counts as direct. Their density-of-states mass, with all bands and valleys, is 13.5 mₑ. At the edge's own wavevector, the next band lies 0.04 eV higher. Among the states within 0.1 eV of the edge, that vertical distance falls to zero.", "The valence band comes within 0.02 eV of its top at a point near k = (0.44, 0.01, −0.17) too."], "on_the_method": {"known_error": "We have no test on bands as narrow as its electrons' and holes', whose masses depend strongly on the functional, and whose real carriers often hop as small polarons."}}, "run_times": {"this_property": ["r²SCAN single point with band energies, 6 runs (44 atoms, 3×3×3 k-mesh): from 8 s (bands at 2 k-points) to 81 s (bands at 320 k-points) on 16 vCPUs (AMD EPYC), summing to 3.8 min.", "BoltzTraP2, band interpolation and Boltzmann transport (44 atoms, 12 bands, 262 irreducible k-points): 5 s on 4 vCPUs (AMD EPYC).", "Together these used 61 vCPU-minutes."]}}